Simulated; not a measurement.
{"material": "P-3m1 NiTe₂(0001) on Im-3m Mo(111)", "family": "joints between two conductors", "design": {"substrate": "Mo", "film": "NiTe2", "fit": 1}, "method": "One abrupt interface between two stoichiometric slabs in vacuum, at 0 K, with the film strained to the substrate. Indices are on the axes of each space group's standard setting. Each crystal was relaxed beforehand in r²SCAN+rVV10 in VASP. The learned potential PET-MAD ranked its faces and endings, and with D3 chose the arrangement, and but for magnetic metals and some other magnets set the film's thinning and inner displacements and each slab's far face, which DFT holds as they are. r²SCAN+rVV10 in our DFT code (PAW, 480 eV, dipole correction) relaxed up to 6 Å on each side of the interface, and the same atoms of each slab alone, for up to three pairs of endings. The values are those of the pair with the highest work of separation less the cost of its two cuts, which is the potential's less what the bare slabs gain in DFT.", "check_against_measurements": {"summary": "The works were compared with published values for 30 pairs. The 6 pairs of solid elements, whose values rest on estimated surface energies, were 0.27 J/m² off (root mean square), but the 24 of a metal on a carbide, nitride or boride, mostly measured as liquid drops and then raised by 28% (the median by which the solid metals' calculated surface energies exceed their liquids' measured surface tensions), were 1.3 J/m² too high on average, and their differences hardly beat predicting none (1.15 against 1.26 J/m²). The work functions of 41 faces, nearly all of elements, were 0.31 eV off, and 0.11 eV too low on average. Works between other compounds, and the distance, are unchecked. About a fifth of the library was added after this comparison: most of its magnets, ordered alloys and semimetals, every crystal of over 24 atoms, and those with Pr, Nd or a noble gas.", "properties": {"work of separation": {"bar": "missed, with an error in a change of 1.18 J/m², against a bar of 0.45 and 1.44 for predicting no change", "least_change_taken_as_resolved": "1.45 J/m²"}, "contact potential": {"bar": "missed, with an error in a change of 0.41 eV, against a bar of 0.30 and 0.82 for predicting no change", "least_change_taken_as_resolved": "0.45 eV"}}}, "warnings": ["Nothing tests how far the two crystals would react in time, or whether this interface could be grown. Other faces, endings or oxygen contents can give very different values."], "substrate": {"formula": "Mo", "space_group": "Im-3m", "lattice_lengths_A": [3.149, 3.149, 3.149], "face": "(111)", "cells_in_the_ending": 1, "outer_planes_before_relaxing": "Mo, Mo at 0.9 Å, Mo at 1.8 Å, Mo at 2.7 Å", "bare_work_function_eV": 3.99}, "film": {"formula": "NiTe2", "space_group": "P-3m1", "lattice_lengths_A": [3.849, 3.849, 5.288], "face": "(0001)", "cells_in_the_ending": 1, "outer_planes_before_relaxing": "Te, Ni at 1.3 Å, Te at 2.6 Å", "on_the_relaxed_bare_face": "each element's outermost atom lies at a depth of 0.0 Å for Te and 1.3 Å for Ni", "note": "The lattice lengths are the unstrained crystal's, and the bare levels the strained film's.", "bare_work_function_eV": 4.69}, "fit": "4 cells of NiTe₂(0001) on 3 of Mo(111), with [2-1-10] along [1-21], in 51.5 Å² and 75 atoms; the film is strained by +0.2% and +0.2% in the plane and −0.2% along its normal", "values": {"work_of_separation_J_per_m2": 2.29, "shortest_distance_across_A": 2.62, "contact_potential_eV": 0.7}, "standard_errors": {}, "definitions": {"work_of_separation_J_per_m2": "The energy to part the interface into two relaxed slabs, with the film still strained.", "shortest_distance_across_A": "The shortest distance between an atom of the substrate and one of the film.", "contact_potential_eV": "The film's work function less the substrate's, on the bare faces that join."}, "search": ["the learned potential PET-MAD, with D3's dispersion, relaxed 32 placings, and has a work of separation of 2.47 J/m² for this one", "NiTe₂ ends, before relaxing and in one cell of its face, in Te, Ni at 1.3 Å, Te at 2.6 Å"], "other_endings": [], "bonding": "shortest distance across 2.62 Å (Te–Mo, the film's atom first); contacts within 1.17 times their covalent radii and 0.7 Å of both atoms' shortest: Te–Mo 19.4 per nm² at 2.62–2.94 Å", "structure": {"cell_A": [[0.0, 7.713, 0.0], [-6.68, -3.856, 0.0], [0.0, 0.0, 40.32]], "symbols": "Mo Mo Mo Mo Mo Mo Mo Mo Mo Mo Mo Mo Mo Mo Mo Mo Mo Mo Mo Mo Mo Mo Mo Mo Mo Mo Mo Mo Mo Mo Mo Mo Mo Mo Mo Mo Mo Mo Mo Te Ni Te Te Ni Te Te Ni Te Te Ni Te Te Ni Te Te Ni Te Te Ni Te Te Ni Te Te Ni Te Te Ni Te Te Ni Te Te Ni Te", "substrate_atoms": 39, "positions_from_the_learned_potential_A": [[-4.45, -0.01, 7.27], [-2.22, 1.28, 7.99], [-4.45, 2.57, 8.71], [-4.45, -0.0, 9.71], [-2.22, 1.28, 10.6], [-4.45, 2.57, 11.49], [-4.45, 0.0, 12.45], [-2.24, 1.29, 13.38], [-4.45, 2.56, 14.25], [-4.46, -0.0, 15.22], [-2.23, 1.28, 16.09], [-4.46, 2.57, 16.89], [-4.47, 0.04, 17.88], [-6.67, 3.85, 7.27], [-4.45, 5.14, 7.99], [-6.68, -1.29, 8.71], [-6.68, 3.85, 9.71], [-4.45, 5.14, 10.6], [-6.68, -1.29, 11.49], [-6.68, 3.86, 12.45], [-4.45, -2.57, 13.38], [-6.68, -1.28, 14.27], [-0.0, -0.0, 15.1], [-4.46, -2.56, 16.09], [-6.68, -1.33, 16.94], [-6.65, 3.83, 17.56], [-2.22, 3.85, 7.27], [-6.68, 1.28, 7.99], [-2.22, 6.42, 8.71], [-2.22, 3.85, 9.71], [-6.68, 1.28, 10.6], [-2.23, 6.43, 11.49], [-2.23, 3.86, 12.45], [-6.68, 1.27, 13.38], [-2.23, 6.42, 14.27], [-2.22, 3.86, 15.2], [-6.67, 1.28, 16.1], [-2.22, -1.25, 16.93], [-2.28, 3.89, 17.75], [-2.72, 0.38, 33.05], [-4.95, 0.38, 31.73], [-3.83, 2.3, 30.46], [-2.72, 0.38, 27.73], [-4.95, 0.38, 26.43], [-3.83, 2.31, 25.13], [-2.86, 0.45, 22.48], [-4.98, 0.46, 21.12], [-3.8, 2.25, 19.57], [-2.72, 4.23, 33.05], [-4.95, 4.23, 31.73], [-3.83, -1.55, 30.46], [-2.72, 4.24, 27.73], [-4.95, 4.24, 26.43], [-3.83, -1.55, 25.13], [-2.67, 4.17, 22.4], [-4.93, 4.13, 21.2], [-3.38, -1.91, 19.47], [-6.06, -1.55, 33.05], [-1.61, 2.3, 31.73], [-0.49, 4.23, 30.46], [-6.06, -1.55, 27.73], [-1.61, 2.31, 26.43], [-0.49, 4.24, 25.13], [-5.93, -1.54, 22.36], [-1.53, 2.27, 21.13], [-0.14, 3.85, 19.4], [-6.06, 2.3, 33.05], [-1.61, 6.16, 31.73], [-0.49, 0.37, 30.46], [-6.06, 2.31, 27.73], [-1.61, 6.16, 26.43], [-0.49, 0.38, 25.13], [-6.12, 2.25, 22.52], [-1.66, 6.21, 21.37], [-0.5, 0.26, 20.09]], "relaxed_positions_A": [[-4.45, -0.01, 7.27], [-2.22, 1.28, 7.99], [-4.45, 2.57, 8.71], [-4.45, -0.0, 9.71], [-2.22, 1.28, 10.6], [-4.45, 2.57, 11.49], [-4.45, 0.0, 12.45], [-2.23, 1.28, 13.36], [-4.45, 2.57, 14.22], [-4.46, -0.01, 15.2], [-2.22, 1.28, 16.06], [-4.44, 2.55, 16.89], [-4.47, 0.01, 17.83], [-6.67, 3.85, 7.27], [-4.45, 5.14, 7.99], [-6.68, -1.29, 8.71], [-6.68, 3.85, 9.71], [-4.45, 5.14, 10.6], [-6.68, -1.29, 11.49], [-6.68, 3.86, 12.45], [-4.44, -2.57, 13.36], [-6.67, -1.29, 14.25], [0.01, -0.01, 15.11], [-4.45, -2.57, 16.05], [-6.67, -1.33, 16.95], [-6.62, 3.81, 17.61], [-2.22, 3.85, 7.27], [-6.68, 1.28, 7.99], [-2.22, 6.42, 8.71], [-2.22, 3.85, 9.71], [-6.68, 1.28, 10.6], [-2.23, 6.43, 11.49], [-2.23, 3.86, 12.45], [-6.68, 1.28, 13.36], [-2.23, 6.42, 14.25], [-2.22, 3.85, 15.17], [-6.67, 1.28, 16.05], [-2.21, -1.26, 16.93], [-2.26, 3.89, 17.71], [-2.78, 0.41, 33.08], [-5.0, 0.41, 31.76], [-3.89, 2.34, 30.49], [-2.77, 0.42, 27.76], [-5.0, 0.42, 26.46], [-3.89, 2.34, 25.16], [-2.87, 0.49, 22.56], [-5.0, 0.49, 21.22], [-3.82, 2.27, 19.6], [-2.78, 4.27, 33.08], [-5.0, 4.27, 31.76], [-3.89, -1.52, 30.49], [-2.77, 4.27, 27.76], [-5.0, 4.27, 26.46], [-3.89, -1.51, 25.16], [-2.7, 4.21, 22.42], [-4.95, 4.15, 21.16], [-3.39, -1.91, 19.51], [-6.12, -1.52, 33.08], [-1.66, 2.34, 31.76], [-0.55, 4.27, 30.49], [-6.11, -1.51, 27.76], [-1.66, 2.34, 26.46], [-0.55, 4.27, 25.16], [-5.94, -1.53, 22.39], [-1.55, 2.32, 21.17], [-0.16, 3.92, 19.44], [-6.12, 2.34, 33.08], [-1.66, 6.19, 31.76], [-0.55, 0.41, 30.49], [-6.11, 2.34, 27.76], [-1.66, 6.2, 26.46], [-0.55, 0.42, 25.16], [-6.15, 2.3, 22.57], [-1.69, 6.24, 21.4], [-0.58, 0.32, 20.12]], "largest_force_eV_per_A": 0.068}, "run_times": ["structure search with the learned potential PET-MAD and D3 (75 atoms): 124 s on 16 vCPUs (AMD EPYC).", "r²SCAN+rVV10 relaxation of a slab in our DFT code, 3 runs (36 to 75 atoms): 53 to 262 s each on 16 vCPUs (AMD EPYC).", "r²SCAN+rVV10 single point of a slab in our DFT code, 3 runs (36 to 75 atoms): 43 to 236 s each on 16 vCPUs (AMD EPYC, Intel Xeon)."]}